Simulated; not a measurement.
{"formula": "BeSiN2", "space_group": "Pna2_1", "property": "relaxed structure and ground state", "method": {"name": "r²SCAN+rVV10", "program": "dft", "in_general": "The crystal is relaxed with density functional theory in a plane-wave PAW code, using r²SCAN+rVV10, with spin. That is r²SCAN, a meta-GGA functional, with the nonlocal rVV10 term for dispersion forces. DFT starts from a learned potential's guess (PET-MAD or PET-OMat) where that lies near the starting structure, and from the starting structure too where the guess goes far. A few collinear magnetic orders are tried wherever a moment survives, and the relaxation keeps the starting symmetry unless such an order lowers it. All this is at 0 K, for perfectly ordered crystals, without zero-point energy, spin–orbit coupling or a Hubbard U."}, "structure": {"cell": {"a": 4.965, "b": 5.734, "c": 4.668}, "sites": [["Be", "4a", 0.0829, 0.1252, 0], ["Si", "4a", 0.0852, 0.625, -0.0003], ["N", "4a", 0.0845, 0.1279, 0.3792], ["N", "4a", 0.0793, 0.6223, 0.3742]], "relaxed_in": "r²SCAN+rVV10", "starting_structure": "a measured one from the Crystallography Open Database", "before_relaxation": {"space_group": "Pna2_1", "cell": {"a": 4.977, "b": 5.747, "c": 4.674}, "sites": [["Be", "4a", 0.083, 0.125, 0], ["Si", "4a", 0.083, 0.625, 0], ["N", "4a", 0.083, 0.125, 0.376], ["N", "4a", 0.083, 0.625, 0.376]]}}, "values": {"volume_Å3_per_atom": 8.31, "density_g_per_cm3": 3.25, "formation_energy_eV_per_atom": -1.458, "cohesive_energy_eV_per_atom": 6.03, "band_gap_eV": 5.75, "least_direct_gap_eV": 5.91, "magnetic_order": "none"}, "measured": ["Measured at an unlisted temperature: a = 4.977 Å, b = 5.747 Å and c = 4.674 Å (Eckerlin, Zeitschrift für anorganische und allgemeine Chemie 353, 225, 1967; COD 1535904). The relaxed volume is 0.6% smaller. In the measured cell, the relaxed fractional coordinates put every atom within 0.03 Å of its measured place."], "notes_on_the_results": {"notes": ["Relaxed BeSiN₂: space group Pna2_1, 16 atoms in the primitive cell, 8.31 Å³ per atom, 3.25 g/cm³", "Neighbours: Be has 4 N (2 at 1.76, 1 at 1.77 and 1 at 1.78 Å) [BeN₄ tetrahedron]. Si has 4 N (1 at 1.73, 2 at 1.74 and 1 at 1.75 Å) [SiN₄ tetrahedron]. N1 has 2 Si at 1.73 and 1.74 Å and 2 Be at 1.76 and 1.77 Å. N2 has 2 Si at 1.74 and 1.75 Å and 2 Be at 1.76 and 1.78 Å. The shortest Be–Si distance is 2.86 Å, Be–Be 2.86 Å and Si–Si 2.87 Å.", "Formation energy: −1.458 eV per atom, from hcp Be (space group P6_3/mmc), Si (space group Fd-3m) and N₂ molecules.", "Magnetism: no moments survive from a start with parallel spins.", "Band gap (r²SCAN+rVV10): 5.75 eV, indirect, from Γ to a point near k = (0, 0.35, 0). The least direct gap is 5.91 eV, at a point near k = (0, 0.28, 0). Here k is in the reciprocal axes of the conventional cell."]}, "run_times": {"this_calculation": ["r²SCAN+rVV10 single point (16 atoms, 72 k-points, spin-polarised): 7 s on 4 vCPUs (AMD EPYC 9R45).", "r²SCAN+rVV10 single point (16 atoms, 300 k-points): 6 s on 16 vCPUs (Intel Xeon).", "r²SCAN+rVV10 relaxation (16 atoms, 72 k-points, 4 steps): 30 s on 4 vCPUs (AMD EPYC 7R43).", "r²SCAN+rVV10 single point with band energies, 3 runs (16 atoms, 72 k-points): from 10 s (bands at 95 k-points) to 19 s (bands at 7 k-points) on 4 vCPUs, summing to 41 s.", "Together these used 6.8 vCPU-minutes."]}}